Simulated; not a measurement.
{"formula": "Lu3Co", "space_group": "Pnma", "property": "relaxed structure and formation energy", "method": {"name": "r²SCAN", "program": "dft", "known_error": "On magnetic metals in our tests, it missed measured formation enthalpies by 0.08 eV per atom and volumes by 2% on average. Its competing phases and elements may have used any of our builds. Put on one zero, their energies agreed within 0.13 meV per atom in nine of ten, but about one magnetic run in fifty ended in another state."}, "notes": ["A learned potential took the relaxation's first steps, and DFT finished it. No distortion of lower symmetry was looked for, except any that an order of spins or orbitals brings, so the crystal may be unstable against one.", "The hull is built from a list of measured and predicted phases of these elements, in the same method. Most of those were relaxed by a learned potential and then loosely by DFT, which in a few left the potential's cell as it was.", "In our tests the cohesive energies of 22 transition metals missed by 0.4 eV per atom on average, and a compound carries its elements' errors in proportion.", "The states at the Fermi level are averaged over about 0.1 eV.", "A label such as Lu1 counts that element's sites, in the structure's order.", "The formation energy is relative to hcp Lu (ferromagnetic in r²SCAN, unlike the real metal; the moments lower that metal by about 25 meV per Lu atom) and ferromagnetic fcc Co (lower in r²SCAN than its usual form).", "The relaxed crystal is itself among the listed phases, one from the Materials Project.", "r²SCAN puts the magnetic metals Cr, Fe and Co too low in energy beside many of their compounds, so one that has been made can seem unstable, most of all where that element is among its competing phases. In our tests, the formation energies of CoSb, Co₂P, Zr₂Co, HfCo₂, FeGe, FeSi and Cr₃Si lay about 0.1 to 0.2 eV per atom above measured ones, but those of Pt's alloys with Cr or Fe (CrPt₃, FePt, FePt₃ and Fe₃Pt) lay about as far below."], "caution": "Some of these results are doubtful; see the notes after them.", "structure": {"cell": {"a": 6.758, "b": 8.991, "c": 6.096}, "sites": [["Lu", "4c", 0.0426, 0.25, 0.1318], ["Lu", "8d", 0.1759, 0.0652, 0.6783], ["Co", "4c", 0.3915, 0.25, 0.964]], "relaxed_in": "r²SCAN", "before_relaxation": {"source": "a calculated one from the Materials Project", "space_group": "Pnma", "cell": {"a": 6.824, "b": 9.108, "c": 6.121}, "sites": [["Lu", "4c", 0.0404, 0.25, 0.1339], ["Lu", "8d", 0.1766, 0.0655, 0.6768], ["Co", "4c", 0.3891, 0.25, 0.9514]]}}, "values": {"formation_energy_eV_per_atom": -0.096, "energy_above_hull_meV_per_atom": 9, "cohesive_energy_eV_per_atom": 4.52, "band_gap_eV": 0.0, "states_at_fermi_level_per_eV_per_atom": 0.94, "unenhanced_sommerfeld_coefficient_mJ_per_K2_per_mol_of_atoms": 2.21, "density_g_per_cm3": 10.47, "volume_Å3_per_atom": 23.15, "magnetic_order": "antiferromagnetic", "kind_of_order_is_decided_in_this_method": false, "net_moment_μB_per_formula_unit": 0.0, "dimensions_of_bonding": 3, "is_polar": false, "nearest_neighbours_Å": {"Lu–Co": 2.57}, "neighbours": {"Lu1": "2 Co at 2.57 and 2.67 Å (136° apart) and 8 Lu at 3.35 to 3.53 Å", "Lu2": "3 Co (1 at 2.68, 1 at 2.81 and 1 at 3.15 Å, the nearest two 102° apart) and 10 Lu at 3.32 to 3.53 Å", "Co": "8 Lu (6 at 2.57 to 2.81 and 2 at 3.15 Å)"}, "lowest_mixture_of_other_formulas": [{"formula": "LuCo", "space_group": "Pm-3m", "share_of_atoms": 0.5, "formation_energy_eV_per_atom": -0.209, "structure_is_by_analogy": true}, {"formula": "Lu", "share_of_atoms": 0.5}], "energy_above_that_mixture_meV_per_atom": 9}, "measured": ["Measured: band gap 0 eV (a metal, no gap)."], "notes_on_the_results": {"notes": ["Another structure of this formula, one built by analogy with a form of Y₃Co, in space group P2_12_12_1, lies 1 meV per atom below the crystal, which counts as a tie, and has nearly the same volume.", "The magnetic order is undecided, since the lowest states are too close to rank with confidence. DFT often gives a metal weak moments that the real one lacks, so this one's may not be real."]}, "run_times": {"relaxation_and_ground_state": ["r²SCAN single point (16 atoms, 24 k-points, spin-polarised): 21 s on 16 vCPUs (AMD EPYC).", "r²SCAN single point, 3 runs (16 atoms): from 64 s (24 k-points, spin-polarised) to 5.8 min (240 k-points, spin-polarised) on 4 vCPUs, summing to 8.0 min.", "r²SCAN relaxation, 2 runs (16 atoms, 96 k-points): 29 s (2 steps) and 76 s (9 steps) on 4 vCPUs.", "r²SCAN single point, 10 runs (spin-polarised, light settings): from 25 s (16 atoms, 120 k-points) to 68 s (32 atoms, 72 k-points) on 16 vCPUs (AMD EPYC), summing to 7.0 min.", "r²SCAN single point, 2 runs (16 atoms, light settings): 30 s (144 k-points) and 32 s (120 k-points) on 4 vCPUs (AMD EPYC).", "r²SCAN single point with band energies (16 atoms, 240 k-points, bands at 138 k-points, spin-polarised): 19 min on 4 vCPUs (Intel Xeon Platinum 8488C).", "Together these used 4.0 vCPU-hours."]}}